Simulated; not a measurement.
{"series": "H beside W on the In site of amorphous In₃GaZn₂O₈ in a stack of amorphous HfO₂ on amorphous In₃GaZn₂O₈, by its depth at interface 1, amorphous In₃GaZn₂O₈ under amorphous HfO₂", "what_changes": "its depth, and with it the local bonds and strain, which differ from site to site", "about": "These values are gathered from the members' own records, and the series may have further members that aren't given here. A pair of members is compared in the methods that have both. The methods disagree on it if two put it in opposite orders, each by more than any stated margin, and it's otherwise too close to tell if one is within that margin. Signs are counted likewise. A percentage is null where the mean size is within the margin. Agreement between methods doesn't show that they're right.", "quantities": [{"quantity": "the binding energy against the free atoms or radicals, in eV, with the Fermi level at mid-gap in amorphous In₃GaZn₂O₈", "methods_and_checks": ["Plane-wave PAW DFT, with waves that fade out about a cutoff of 510 eV and end at 561, the one k-point (¼, ¼, ¼) and 0.01 eV of Gaussian smearing. The meta-GGA r²SCAN and the screened hybrid HSE06 each relaxed all the atoms, at a fixed lattice. The learned potential PET-MAD proposed the forms. Each defect is in its lowest held charge, and a group such as OH is whole unless a note says otherwise. A layer's band edges are calculated apart, in the same functional on a k-mesh, and lined up by the potential at its inner atoms. They are the bulk material's, and lack a thin layer's confinement, though a monolayer's are those of the lone sheet. A crystal's have r²SCAN's shift from spin–orbit coupling, which nothing else has, and a glass's lie in the tails of its bands. Against 10 measured activation energies of H₂'s reaction with dangling bonds and of the H's loss, with zero-point terms, HSE06 was 0.35 eV off on average (16% of their size). That missed our marks, but beat predicting no change between like cases. The others' mean misses were: HISS 0.36 eV (17%), r²SCAN 0.39 eV (18%). At the Si and Ge of a channel, its barriers counted from H₂ in the gas were on average 0.33 eV too low (21%), and its energies to free an H atom 0.48 eV too high (18%). Some of the measured barriers count from H₂ dissolved in the oxide, which could move that first error by 0.1 eV (6%) either way. Those are all in Si, SiGe, SiC or SiO₂, and no other material's, passivant's or step's energy was checked. r²SCAN's anharmonic X–H stretches were on average 2.6% from 12 measured ones, some of them on free surfaces. That failed our check, as it did no better between like cases than predicting no change. Against 10 measured levels of dangling bonds at Si and SiC under SiO₂, HSE06 was 0.58 eV off on average (28% of the gap). That failed our check, as it did no better between like cases than predicting no change. On Si its +1/0 levels were on average 0.31 eV too low (28%), and its 0/−1 levels 0.13 eV too high (12%). On SiC those of a C adatom over a second-layer C, which may not be the measured centre, were 2.01 eV too high (62%). Against 46 measured levels of main-group defects in bulk crystals, placed in the middle of such stacks' channels, HSE06 gave a value for 43, and was 0.13 eV off on average (7% of the gap). That missed our marks, but beat predicting no change between like cases. Against 24 measured levels of transition metals placed likewise, HSE06 was 0.18 eV off on average (13% of the gap). That passed our check. Against 9 measured levels in insulators, which are less surely assigned, HSE06 gave a value for 7, and was 0.54 eV off on average (8% of the insulator's calculated gap), mostly too low. That missed our marks, but beat predicting no change between like cases. Against 36 measured valence offsets at insulators, HSE06 was 0.73 eV off on average (36% of their size), mostly too low. That missed our marks, but beat predicting no change between like cases. HSE06's isotropic hyperfine couplings were a median of 22% from 9 measured ones. That missed our marks, but beat predicting no change between like cases."], "members": [{"member": "at a depth of 1.3 Å (In15, which was bonded to five O)", "note": "At mid-gap HSE06 has the charge +3 when bare, and +4 with the passivant. Bare: In HSE06 these atoms have left their sites in the clean stack, by up to 2.1 Å: in charge +3, +2, +1 and 0, O250. The energies and levels of such a charge include that rearrangement. Bare: In charge +2 and +1 the atoms ended in different forms in HSE06 and r²SCAN, so part of their difference is one of structure. Bare: In HSE06's charge +3 and +2 the stack has rebonded well beyond the defect, and an atom over 5 Å away has moved by over 1 Å. Its energy and levels include that rearrangement. With the passivant: In HSE06 these atoms have left their sites in the clean stack, by up to 2.5 Å: in charge +4, +3, +2 and +1, O250. The energies and levels of such a charge include that rearrangement. With the passivant: In HSE06's charge +4 and +3 the stack has rebonded well beyond the defect, and an atom over 5 Å away has moved by over 1 Å. Its energy and levels include that rearrangement."}, {"member": "at a depth of 3.0 Å (In5, which was bonded to five O)", "note": "At mid-gap HSE06 has the charge +3 when bare, and +4 with the passivant. In HSE06's charge +4 and +3 the passivant isn't bonded to W261, as it is in the rest. A level between the two sorts moves the passivant, which may have a barrier. With the passivant: In charge +3 and +2 the atoms ended in different forms in HSE06 and r²SCAN, so part of their difference is one of structure.", "HSE06": 3.69, "HISS": 3.81, "r²SCAN": 3.35}, {"member": "at a depth of 6.6 Å (In4, which was bonded to six O)", "note": "At mid-gap HSE06 has the charge +3 when bare, and +4 with the passivant.", "HSE06": 3.78, "HISS": 3.74, "r²SCAN": 3.45}]}, {"quantity": "the energy that passivation takes up, in eV, with atoms exchanged with their elements and the Fermi level at mid-gap in amorphous In₃GaZn₂O₈"}, {"quantity": "the level +4/+3 with the passivant, in eV over the valence edge of amorphous In₃GaZn₂O₈", "methods_and_checks": ["Plane-wave PAW DFT, with waves that fade out about a cutoff of 510 eV and end at 561, the one k-point (¼, ¼, ¼) and 0.01 eV of Gaussian smearing. The meta-GGA r²SCAN and the screened hybrid HSE06 each relaxed all the atoms, at a fixed lattice. The learned potential PET-MAD proposed the forms. Each defect is in its lowest held charge, and a group such as OH is whole unless a note says otherwise. A layer's band edges are calculated apart, in the same functional on a k-mesh, and lined up by the potential at its inner atoms. They are the bulk material's, and lack a thin layer's confinement, though a monolayer's are those of the lone sheet. A crystal's have r²SCAN's shift from spin–orbit coupling, which nothing else has, and a glass's lie in the tails of its bands. Against 10 measured activation energies of H₂'s reaction with dangling bonds and of the H's loss, with zero-point terms, HSE06 was 0.35 eV off on average (16% of their size). That missed our marks, but beat predicting no change between like cases. The others' mean misses were: HISS 0.36 eV (17%), r²SCAN 0.39 eV (18%). At the Si and Ge of a channel, its barriers counted from H₂ in the gas were on average 0.33 eV too low (21%), and its energies to free an H atom 0.48 eV too high (18%). Some of the measured barriers count from H₂ dissolved in the oxide, which could move that first error by 0.1 eV (6%) either way. Those are all in Si, SiGe, SiC or SiO₂, and no other material's, passivant's or step's energy was checked. r²SCAN's anharmonic X–H stretches were on average 2.6% from 12 measured ones, some of them on free surfaces. That failed our check, as it did no better between like cases than predicting no change. Against 10 measured levels of dangling bonds at Si and SiC under SiO₂, HSE06 was 0.58 eV off on average (28% of the gap). That failed our check, as it did no better between like cases than predicting no change. On Si its +1/0 levels were on average 0.31 eV too low (28%), and its 0/−1 levels 0.13 eV too high (12%). On SiC those of a C adatom over a second-layer C, which may not be the measured centre, were 2.01 eV too high (62%). Against 46 measured levels of main-group defects in bulk crystals, placed in the middle of such stacks' channels, HSE06 gave a value for 43, and was 0.13 eV off on average (7% of the gap). That missed our marks, but beat predicting no change between like cases. Against 24 measured levels of transition metals placed likewise, HSE06 was 0.18 eV off on average (13% of the gap). That passed our check. Against 9 measured levels in insulators, which are less surely assigned, HSE06 gave a value for 7, and was 0.54 eV off on average (8% of the insulator's calculated gap), mostly too low. That missed our marks, but beat predicting no change between like cases. Against 36 measured valence offsets at insulators, HSE06 was 0.73 eV off on average (36% of their size), mostly too low. That missed our marks, but beat predicting no change between like cases. HSE06's isotropic hyperfine couplings were a median of 22% from 9 measured ones. That missed our marks, but beat predicting no change between like cases."], "members": [{"member": "at a depth of 1.3 Å (In15, which was bonded to five O)", "note": "Bare: In HSE06 these atoms have left their sites in the clean stack, by up to 2.1 Å: in charge +3, +2, +1 and 0, O250. The energies and levels of such a charge include that rearrangement. Bare: In charge +2 and +1 the atoms ended in different forms in HSE06 and r²SCAN, so part of their difference is one of structure. Bare: In HSE06's charge +3 and +2 the stack has rebonded well beyond the defect, and an atom over 5 Å away has moved by over 1 Å. Its energy and levels include that rearrangement. With the passivant: In HSE06 these atoms have left their sites in the clean stack, by up to 2.5 Å: in charge +4, +3, +2 and +1, O250. The energies and levels of such a charge include that rearrangement. With the passivant: In HSE06's charge +4 and +3 the stack has rebonded well beyond the defect, and an atom over 5 Å away has moved by over 1 Å. Its energy and levels include that rearrangement."}, {"member": "at a depth of 3.0 Å (In5, which was bonded to five O)", "note": "In HSE06's charge +4 and +3 the passivant isn't bonded to W261, as it is in the rest. A level between the two sorts moves the passivant, which may have a barrier. With the passivant: In charge +3 and +2 the atoms ended in different forms in HSE06 and r²SCAN, so part of their difference is one of structure.", "HSE06": 2.27, "HISS": 2.61, "TASK": 1.59, "r²SCAN": 1.49}, {"member": "at a depth of 6.6 Å (In4, which was bonded to six O)", "HSE06": 2.39, "HISS": 2.62, "TASK": 1.86}]}, {"quantity": "the level +3/+2 with the passivant, in eV over the valence edge of amorphous In₃GaZn₂O₈", "methods_and_checks": ["Plane-wave PAW DFT, with waves that fade out about a cutoff of 510 eV and end at 561, the one k-point (¼, ¼, ¼) and 0.01 eV of Gaussian smearing. The meta-GGA r²SCAN and the screened hybrid HSE06 each relaxed all the atoms, at a fixed lattice. The learned potential PET-MAD proposed the forms. Each defect is in its lowest held charge, and a group such as OH is whole unless a note says otherwise. A layer's band edges are calculated apart, in the same functional on a k-mesh, and lined up by the potential at its inner atoms. They are the bulk material's, and lack a thin layer's confinement, though a monolayer's are those of the lone sheet. A crystal's have r²SCAN's shift from spin–orbit coupling, which nothing else has, and a glass's lie in the tails of its bands. Against 10 measured activation energies of H₂'s reaction with dangling bonds and of the H's loss, with zero-point terms, HSE06 was 0.35 eV off on average (16% of their size). That missed our marks, but beat predicting no change between like cases. The others' mean misses were: HISS 0.36 eV (17%), r²SCAN 0.39 eV (18%). At the Si and Ge of a channel, its barriers counted from H₂ in the gas were on average 0.33 eV too low (21%), and its energies to free an H atom 0.48 eV too high (18%). Some of the measured barriers count from H₂ dissolved in the oxide, which could move that first error by 0.1 eV (6%) either way. Those are all in Si, SiGe, SiC or SiO₂, and no other material's, passivant's or step's energy was checked. r²SCAN's anharmonic X–H stretches were on average 2.6% from 12 measured ones, some of them on free surfaces. That failed our check, as it did no better between like cases than predicting no change. Against 10 measured levels of dangling bonds at Si and SiC under SiO₂, HSE06 was 0.58 eV off on average (28% of the gap). That failed our check, as it did no better between like cases than predicting no change. On Si its +1/0 levels were on average 0.31 eV too low (28%), and its 0/−1 levels 0.13 eV too high (12%). On SiC those of a C adatom over a second-layer C, which may not be the measured centre, were 2.01 eV too high (62%). Against 46 measured levels of main-group defects in bulk crystals, placed in the middle of such stacks' channels, HSE06 gave a value for 43, and was 0.13 eV off on average (7% of the gap). That missed our marks, but beat predicting no change between like cases. Against 24 measured levels of transition metals placed likewise, HSE06 was 0.18 eV off on average (13% of the gap). That passed our check. Against 9 measured levels in insulators, which are less surely assigned, HSE06 gave a value for 7, and was 0.54 eV off on average (8% of the insulator's calculated gap), mostly too low. That missed our marks, but beat predicting no change between like cases. Against 36 measured valence offsets at insulators, HSE06 was 0.73 eV off on average (36% of their size), mostly too low. That missed our marks, but beat predicting no change between like cases. HSE06's isotropic hyperfine couplings were a median of 22% from 9 measured ones. That missed our marks, but beat predicting no change between like cases."], "members": [{"member": "at a depth of 1.3 Å (In15, which was bonded to five O)", "note": "In HSE06 these two charges are never the lowest together. Bare: In HSE06 these atoms have left their sites in the clean stack, by up to 2.1 Å: in charge +3, +2, +1 and 0, O250. The energies and levels of such a charge include that rearrangement. Bare: In charge +2 and +1 the atoms ended in different forms in HSE06 and r²SCAN, so part of their difference is one of structure. Bare: In HSE06's charge +3 and +2 the stack has rebonded well beyond the defect, and an atom over 5 Å away has moved by over 1 Å. Its energy and levels include that rearrangement. With the passivant: In HSE06 these atoms have left their sites in the clean stack, by up to 2.5 Å: in charge +4, +3, +2 and +1, O250. The energies and levels of such a charge include that rearrangement. With the passivant: In HSE06's charge +4 and +3 the stack has rebonded well beyond the defect, and an atom over 5 Å away has moved by over 1 Å. Its energy and levels include that rearrangement."}, {"member": "at a depth of 3.0 Å (In5, which was bonded to five O)", "note": "In HSE06 these two charges are never the lowest together. In HSE06's charge +4 and +3 the passivant isn't bonded to W261, as it is in the rest. A level between the two sorts moves the passivant, which may have a barrier. With the passivant: In charge +3 and +2 the atoms ended in different forms in HSE06 and r²SCAN, so part of their difference is one of structure.", "HSE06": 2.64, "HISS": 3.3, "TASK": 1.73, "r²SCAN": 1.57}]}, {"quantity": "the level +3/+1 with the passivant, in eV over the valence edge of amorphous In₃GaZn₂O₈", "methods_and_checks": ["Plane-wave PAW DFT, with waves that fade out about a cutoff of 510 eV and end at 561, the one k-point (¼, ¼, ¼) and 0.01 eV of Gaussian smearing. The meta-GGA r²SCAN and the screened hybrid HSE06 each relaxed all the atoms, at a fixed lattice. The learned potential PET-MAD proposed the forms. Each defect is in its lowest held charge, and a group such as OH is whole unless a note says otherwise. A layer's band edges are calculated apart, in the same functional on a k-mesh, and lined up by the potential at its inner atoms. They are the bulk material's, and lack a thin layer's confinement, though a monolayer's are those of the lone sheet. A crystal's have r²SCAN's shift from spin–orbit coupling, which nothing else has, and a glass's lie in the tails of its bands. Against 10 measured activation energies of H₂'s reaction with dangling bonds and of the H's loss, with zero-point terms, HSE06 was 0.35 eV off on average (16% of their size). That missed our marks, but beat predicting no change between like cases. The others' mean misses were: HISS 0.36 eV (17%), r²SCAN 0.39 eV (18%). At the Si and Ge of a channel, its barriers counted from H₂ in the gas were on average 0.33 eV too low (21%), and its energies to free an H atom 0.48 eV too high (18%). Some of the measured barriers count from H₂ dissolved in the oxide, which could move that first error by 0.1 eV (6%) either way. Those are all in Si, SiGe, SiC or SiO₂, and no other material's, passivant's or step's energy was checked. r²SCAN's anharmonic X–H stretches were on average 2.6% from 12 measured ones, some of them on free surfaces. That failed our check, as it did no better between like cases than predicting no change. Against 10 measured levels of dangling bonds at Si and SiC under SiO₂, HSE06 was 0.58 eV off on average (28% of the gap). That failed our check, as it did no better between like cases than predicting no change. On Si its +1/0 levels were on average 0.31 eV too low (28%), and its 0/−1 levels 0.13 eV too high (12%). On SiC those of a C adatom over a second-layer C, which may not be the measured centre, were 2.01 eV too high (62%). Against 46 measured levels of main-group defects in bulk crystals, placed in the middle of such stacks' channels, HSE06 gave a value for 43, and was 0.13 eV off on average (7% of the gap). That missed our marks, but beat predicting no change between like cases. Against 24 measured levels of transition metals placed likewise, HSE06 was 0.18 eV off on average (13% of the gap). That passed our check. Against 9 measured levels in insulators, which are less surely assigned, HSE06 gave a value for 7, and was 0.54 eV off on average (8% of the insulator's calculated gap), mostly too low. That missed our marks, but beat predicting no change between like cases. Against 36 measured valence offsets at insulators, HSE06 was 0.73 eV off on average (36% of their size), mostly too low. That missed our marks, but beat predicting no change between like cases. HSE06's isotropic hyperfine couplings were a median of 22% from 9 measured ones. That missed our marks, but beat predicting no change between like cases."], "members": [{"member": "at a depth of 1.3 Å (In15, which was bonded to five O)", "note": "Bare: In HSE06 these atoms have left their sites in the clean stack, by up to 2.1 Å: in charge +3, +2, +1 and 0, O250. The energies and levels of such a charge include that rearrangement. Bare: In charge +2 and +1 the atoms ended in different forms in HSE06 and r²SCAN, so part of their difference is one of structure. Bare: In HSE06's charge +3 and +2 the stack has rebonded well beyond the defect, and an atom over 5 Å away has moved by over 1 Å. Its energy and levels include that rearrangement. With the passivant: In HSE06 these atoms have left their sites in the clean stack, by up to 2.5 Å: in charge +4, +3, +2 and +1, O250. The energies and levels of such a charge include that rearrangement. With the passivant: In HSE06's charge +4 and +3 the stack has rebonded well beyond the defect, and an atom over 5 Å away has moved by over 1 Å. Its energy and levels include that rearrangement."}, {"member": "at a depth of 3.0 Å (In5, which was bonded to five O)", "note": "In HSE06's charge +4 and +3 the passivant isn't bonded to W261, as it is in the rest. A level between the two sorts moves the passivant, which may have a barrier. With the passivant: In charge +3 and +2 the atoms ended in different forms in HSE06 and r²SCAN, so part of their difference is one of structure.", "HSE06": 2.46, "HISS": 2.97, "TASK": 1.62, "r²SCAN": 1.54}]}, {"quantity": "the level +2/+1 with the passivant, in eV over the valence edge of amorphous In₃GaZn₂O₈", "methods_and_checks": ["Plane-wave PAW DFT, with waves that fade out about a cutoff of 510 eV and end at 561, the one k-point (¼, ¼, ¼) and 0.01 eV of Gaussian smearing. The meta-GGA r²SCAN and the screened hybrid HSE06 each relaxed all the atoms, at a fixed lattice. The learned potential PET-MAD proposed the forms. Each defect is in its lowest held charge, and a group such as OH is whole unless a note says otherwise. A layer's band edges are calculated apart, in the same functional on a k-mesh, and lined up by the potential at its inner atoms. They are the bulk material's, and lack a thin layer's confinement, though a monolayer's are those of the lone sheet. A crystal's have r²SCAN's shift from spin–orbit coupling, which nothing else has, and a glass's lie in the tails of its bands. Against 10 measured activation energies of H₂'s reaction with dangling bonds and of the H's loss, with zero-point terms, HSE06 was 0.35 eV off on average (16% of their size). That missed our marks, but beat predicting no change between like cases. The others' mean misses were: HISS 0.36 eV (17%), r²SCAN 0.39 eV (18%). At the Si and Ge of a channel, its barriers counted from H₂ in the gas were on average 0.33 eV too low (21%), and its energies to free an H atom 0.48 eV too high (18%). Some of the measured barriers count from H₂ dissolved in the oxide, which could move that first error by 0.1 eV (6%) either way. Those are all in Si, SiGe, SiC or SiO₂, and no other material's, passivant's or step's energy was checked. r²SCAN's anharmonic X–H stretches were on average 2.6% from 12 measured ones, some of them on free surfaces. That failed our check, as it did no better between like cases than predicting no change. Against 10 measured levels of dangling bonds at Si and SiC under SiO₂, HSE06 was 0.58 eV off on average (28% of the gap). That failed our check, as it did no better between like cases than predicting no change. On Si its +1/0 levels were on average 0.31 eV too low (28%), and its 0/−1 levels 0.13 eV too high (12%). On SiC those of a C adatom over a second-layer C, which may not be the measured centre, were 2.01 eV too high (62%). Against 46 measured levels of main-group defects in bulk crystals, placed in the middle of such stacks' channels, HSE06 gave a value for 43, and was 0.13 eV off on average (7% of the gap). That missed our marks, but beat predicting no change between like cases. Against 24 measured levels of transition metals placed likewise, HSE06 was 0.18 eV off on average (13% of the gap). That passed our check. Against 9 measured levels in insulators, which are less surely assigned, HSE06 gave a value for 7, and was 0.54 eV off on average (8% of the insulator's calculated gap), mostly too low. That missed our marks, but beat predicting no change between like cases. Against 36 measured valence offsets at insulators, HSE06 was 0.73 eV off on average (36% of their size), mostly too low. That missed our marks, but beat predicting no change between like cases. HSE06's isotropic hyperfine couplings were a median of 22% from 9 measured ones. That missed our marks, but beat predicting no change between like cases."], "members": [{"member": "at a depth of 1.3 Å (In15, which was bonded to five O)", "note": "In HSE06 these two charges are never the lowest together. Bare: In HSE06 these atoms have left their sites in the clean stack, by up to 2.1 Å: in charge +3, +2, +1 and 0, O250. The energies and levels of such a charge include that rearrangement. Bare: In charge +2 and +1 the atoms ended in different forms in HSE06 and r²SCAN, so part of their difference is one of structure. Bare: In HSE06's charge +3 and +2 the stack has rebonded well beyond the defect, and an atom over 5 Å away has moved by over 1 Å. Its energy and levels include that rearrangement. With the passivant: In HSE06 these atoms have left their sites in the clean stack, by up to 2.5 Å: in charge +4, +3, +2 and +1, O250. The energies and levels of such a charge include that rearrangement. With the passivant: In HSE06's charge +4 and +3 the stack has rebonded well beyond the defect, and an atom over 5 Å away has moved by over 1 Å. Its energy and levels include that rearrangement.", "HISS": 2.6, "TASK": 1.78}, {"member": "at a depth of 3.0 Å (In5, which was bonded to five O)", "note": "In HSE06 these two charges are never the lowest together. In HSE06's charge +4 and +3 the passivant isn't bonded to W261, as it is in the rest. A level between the two sorts moves the passivant, which may have a barrier. With the passivant: In charge +3 and +2 the atoms ended in different forms in HSE06 and r²SCAN, so part of their difference is one of structure.", "HSE06": 2.29, "HISS": 2.64, "TASK": 1.51, "r²SCAN": 1.51}]}]}